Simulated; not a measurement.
{"material": "amorphous SiO₂/largely crystalline HfO₂ with an oxide layer of 75% Na and 25% Tb", "family": "dipole layers between amorphous silica and largely crystalline hafnia", "design": {"dopant": "Na", "codopant": "Tb", "share": 25}, "added_cations_1e14_per_cm2": {"Na": 5.44, "Tb": 1.81}, "method": "Learned potentials made this structure. NEP89 quenched the two films, and PET-MAD relaxed them, and then, with every mass set to 25 u, melted the middle of the stack at 5000 K, held it at 3200 K for 4.5 ps, cooled it to 1400 K in 9 ps and then to 100 K, and relaxed it. r²SCAN in our DFT code at 500 eV (PAW, Γ point, dipole correction) then relaxed it for up to 12 steps, towards 0.12 eV/Å. Atoms tagged 0 stayed where the potentials put them, and those tagged 2 moved as one body. The undoped stacks' and crystalline oxides' values were calculated beforehand in our DFT code, with the same PAW files. A threshold shift is the vacuum step of a blank, which is the same stack with a layer of HfO₂, less this stack's. The learned potential is poor for open 4f shells, so it melted Y in place of Tb, and only the DFT relaxation tells the two apart. There Tb is trivalent, with its 4f electrons held in the core, so their levels are left out of the gap.", "check_against_measurements": "This method missed its check: for six elements, differences between mean shifts were 0.32 V off, where 0.25 was allowed and predicting no change gives 0.44. That supports a large change's direction, and not its size. The other quantities are unchecked. No measured shift was compared for Na. No measured shift was compared for Tb.", "limits": "There is no silicon channel, gate metal or fixed charge, and the layer was put at the interface by hand. The potentials have no explicit long-range electrostatics. PET-MAD's energies favour large dipoles more than r²SCAN's do, so it probably exaggerates differences between layers. The slab's free faces can set its gap. The melt's height is fixed by an assumed volume for each oxide, which the added thickness mostly repeats.", "note": "This is one small glass. Its step scatters from glass to glass by 0.6 to 1.2 V, depending on the layer, so only the mean of many is a prediction. A state's shares are as our DFT code divides it among the atoms, and another division would give other shares.", "caution": "Some of these results are doubtful; see the notes after them.", "zero_of_the_shifts": "The blank only adds HfO₂ to HfO₂, which should shift nothing, yet its vacuum step lies 0.26 ± 0.05 V from that of the stack with no layer, for an unknown cause. So the zero of these shifts is unsure by about that much, and those from the blank were mostly more negative than the measured ones.", "threshold_shift_of_all_cells_V": {"mean": -1.317, "standard_error": 0.083, "cells": 126, "mean_from_the_stack_with_no_layer": -1.059}, "r2SCAN": {"vacuum_step_hafnia_less_silica_eV": 0.674, "slab_gap_eV": 3.382, "highest_filled_state_shares": {"Si": 0.0, "O": 0.95, "Hf": 0.05, "Na": 0.0, "Tb": 0.0}, "lowest_empty_state_shares": {"Si": 0.17, "O": 0.66, "Hf": 0.02, "Na": 0.12, "Tb": 0.03}, "threshold_shift_V": -2.756, "largest_force_left_eV_per_angstrom": 0.1, "dopants": {"Na": {"effective_coordination_number": 4.21, "oxygen_bond_angstrom": 2.339, "share_of_its_oxygens_on_Si": 0.78, "share_of_its_oxygens_on_Hf": 0.44}, "Tb": {"effective_coordination_number": 5.05, "oxygen_bond_angstrom": 2.27, "share_of_its_oxygens_on_Si": 0.55, "share_of_its_oxygens_on_Hf": 0.64}}, "Si_O_Si_bridges": 39, "oxygens_on_one_Si": 19, "O_O_bonds": 0}, "structure_from_the_learned_potentials": {"cell_angstrom": [10.5, 10.5, 28.0], "elements": "Si Si Si O O Si O Si O O O O O Si O Si O Si O O O Si O O Si O O O O O Si Si Si O Si Si O Si O O O O Si O Si O O O O O Si Si O O O Si Si O O O Si O O Si O O O O O O O O Hf O O O Hf O O O O O O O O O O O Hf Hf O O O O Hf O Hf Hf Hf Hf Hf O O O O Hf O Hf O Hf Hf O O O O Hf O O Hf O Hf Hf Hf O O Hf Hf O Hf Hf O O O O Hf O O O O O O O O O Na Tb O Na Tb O Na O O Na Na Na O O", "tags": "10000010011110101010001000001111110011000001101000111111111011110110100012221221221222211111122111212121121212221121112221122111221221211122122111111111111111", "positions_angstrom": [[2.075, 7.503, 13.451], [4.351, 6.326, 8.683], [2.448, 8.462, 7.834], [2.838, 4.144, 5.994], [7.627, 9.33, 5.136], [5.653, 1.527, 7.584], [2.768, 0.579, 10.475], [7.677, 0.293, 5.831], [6.146, 0.677, 6.264], [5.154, 6.452, 16.915], [2.427, 6.249, 12.444], [4.144, 6.237, 10.306], [4.266, 2.282, 12.298], [7.079, 5.138, 5.936], [8.929, 1.377, 9.675], [1.261, 4.443, 6.244], [2.167, 4.555, 10.301], [0.442, 7.311, 6.185], [4.979, 0.95, 8.932], [1.574, 8.473, 6.451], [0.241, 3.421, 5.443], [9.214, 2.897, 5.759], [10.024, 4.317, 14.682], [8.537, 1.519, 5.1], [8.112, 7.9, 5.766], [5.745, 7.101, 8.525], [7.882, 7.853, 7.387], [10.353, 6.924, 7.636], [0.229, 3.061, 10.09], [9.213, 2.079, 12.213], [0.308, 7.344, 9.284], [9.311, 2.611, 10.73], [8.182, 5.485, 11.146], [10.263, 5.706, 9.761], [7.291, 6.694, 8.376], [4.309, 4.074, 6.673], [6.244, 7.584, 13.368], [6.121, 5.976, 13.455], [3.362, 9.729, 8.182], [4.557, 2.524, 6.985], [8.149, 4.062, 5.375], [8.451, 0.153, 7.249], [8.473, 1.536, 8.117], [1.122, 8.755, 8.777], [3.923, 10.373, 9.591], [7.405, 5.312, 7.528], [1.76, 7.035, 10.071], [3.285, 7.091, 7.748], [7.002, 2.208, 8.187], [9.685, 7.836, 5.332], [5.684, 5.07, 16.229], [8.108, 8.5, 17.401], [7.723, 6.496, 9.925], [4.48, 9.264, 16.555], [8.673, 8.866, 12.773], [9.717, 7.821, 12.095], [5.659, 1.321, 15.082], [4.745, 9.555, 10.719], [5.796, 10.471, 14.099], [4.376, 4.826, 8.107], [2.623, 6.012, 10.886], [8.335, 3.938, 10.625], [8.285, 0.34, 15.103], [0.735, 4.459, 9.451], [0.984, 4.418, 7.864], [6.207, 1.428, 16.622], [4.679, 5.294, 13.278], [9.368, 2.627, 7.357], [9.953, 8.18, 10.512], [7.318, 6.586, 5.202], [1.026, 5.926, 5.606], [5.529, 4.662, 5.747], [0.95, 9.799, 18.545], [3.778, 6.293, 21.078], [6.265, 1.046, 22.837], [3.778, 9.792, 21.079], [2.16, 1.918, 15.863], [6.308, 6.293, 20.88], [1.061, 6.289, 20.901], [5.169, 4.544, 19.294], [6.264, 4.544, 22.834], [3.466, 1.039, 22.897], [2.936, 8.825, 13.313], [8.705, 8.041, 22.9], [1.02, 4.539, 22.857], [6.265, 8.049, 22.83], [9.035, 2.786, 21.085], [0.852, 1.122, 14.712], [4.892, 9.756, 18.403], [7.35, 9.139, 14.249], [5.162, 7.94, 19.229], [6.734, 4.49, 17.36], [3.984, 1.458, 15.032], [6.307, 9.8, 20.876], [2.317, 6.29, 22.48], [2.907, 9.199, 18.593], [0.728, 6.258, 18.697], [4.197, 3.475, 13.903], [10.152, 1.038, 21.38], [8.188, 0.812, 17.222], [7.558, 9.791, 22.465], [4.535, 4.026, 15.904], [1.062, 9.791, 20.899], [4.908, 1.169, 19.125], [10.385, 4.458, 19.206], [2.317, 2.788, 22.48], [9.198, 6.273, 12.127], [10.15, 4.538, 21.383], [7.908, 7.123, 18.21], [7.558, 6.29, 22.467], [2.317, 9.79, 22.481], [9.034, 9.789, 21.083], [2.51, 6.441, 17.964], [9.605, 2.204, 16.79], [6.31, 2.789, 20.877], [0.303, 2.625, 18.392], [9.357, 9.578, 17.489], [7.774, 2.034, 18.713], [7.558, 2.787, 22.466], [3.465, 8.04, 22.896], [4.896, 4.542, 21.361], [6.031, 2.787, 18.673], [6.129, 6.277, 18.743], [1.062, 2.784, 20.898], [3.78, 2.791, 21.081], [2.963, 7.976, 16.785], [1.097, 5.016, 15.532], [1.326, 9.0, 16.672], [4.895, 8.044, 21.359], [4.898, 1.042, 21.36], [1.723, 1.181, 17.693], [1.021, 8.041, 22.857], [8.704, 4.537, 22.898], [2.286, 3.557, 14.467], [10.151, 8.04, 21.382], [6.182, 2.592, 14.23], [10.258, 0.906, 19.249], [0.041, 6.072, 16.84], [1.022, 1.042, 22.857], [8.708, 1.037, 22.899], [1.474, 3.588, 16.927], [9.035, 6.29, 21.088], [3.464, 4.542, 22.895], [6.641, 5.46, 14.917], [0.556, 10.448, 10.086], [9.521, 2.215, 14.424], [8.013, 8.109, 15.795], [6.643, 2.751, 12.042], [3.896, 0.092, 12.528], [0.508, 7.905, 13.09], [8.537, 5.569, 16.177], [6.892, 5.306, 12.146], [0.068, 8.046, 19.24], [5.847, 7.721, 11.043], [10.447, 9.463, 15.082], [3.467, 2.728, 10.247], [6.944, 9.601, 17.775], [2.16, 6.833, 14.95]]}, "structure_after_r2SCAN": {"cell_angstrom": [10.5, 10.5, 28.0], "elements": "Si Si Si O O Si O Si O O O O O Si O Si O Si O O O Si O O Si O O O O O Si Si Si O Si Si O Si O O O O Si O Si O O O O O Si Si O O O Si Si O O O Si O O Si O O O O O O O O Hf O O O Hf O O O O O O O O O O O Hf Hf O O O O Hf O Hf Hf Hf Hf Hf O O O O Hf O Hf O Hf Hf O O O O Hf O O Hf O Hf Hf Hf O O Hf Hf O Hf Hf O O O O Hf O O O O O O O O O Na Tb O Na Tb O Na O O Na Na Na O O", "tags": "10000010011110101010001000001111110011000001101000111111111011110110100012221221221222211111122111212121121212221121112221122111221221211122122111111111111111", "positions_angstrom": [[2.042, 7.263, 13.395], [4.351, 6.326, 8.683], [2.448, 8.462, 7.834], [2.838, 4.144, 5.994], [7.627, 9.33, 5.136], [5.653, 1.527, 7.584], [2.753, 0.452, 10.478], [7.677, 0.293, 5.831], [6.146, 0.677, 6.264], [5.146, 6.091, 16.709], [2.325, 6.023, 12.364], [4.174, 6.204, 10.302], [4.333, 2.071, 12.161], [7.079, 5.138, 5.936], [8.961, 1.301, 9.632], [1.261, 4.443, 6.244], [2.231, 4.453, 10.212], [0.442, 7.311, 6.185], [4.971, 0.938, 8.922], [1.574, 8.473, 6.451], [0.241, 3.421, 5.443], [9.214, 2.897, 5.759], [10.097, 3.987, 14.528], [8.537, 1.519, 5.1], [8.112, 7.9, 5.766], [5.745, 7.101, 8.525], [7.882, 7.853, 7.387], [10.353, 6.924, 7.636], [0.278, 2.979, 10.073], [9.22, 1.917, 12.126], [0.342, 7.271, 9.276], [9.352, 2.522, 10.686], [8.17, 5.356, 11.074], [10.301, 5.635, 9.752], [7.291, 6.694, 8.376], [4.309, 4.074, 6.673], [6.184, 7.346, 13.256], [6.054, 5.742, 13.299], [3.362, 9.729, 8.182], [4.557, 2.524, 6.985], [8.149, 4.062, 5.375], [8.451, 0.153, 7.249], [8.473, 1.536, 8.117], [1.138, 8.711, 8.797], [3.943, 10.328, 9.592], [7.405, 5.312, 7.528], [1.815, 6.937, 9.996], [3.285, 7.091, 7.748], [7.002, 2.208, 8.187], [9.685, 7.836, 5.332], [5.708, 4.724, 16.041], [8.133, 8.09, 17.22], [7.752, 6.44, 9.897], [4.551, 8.88, 16.365], [8.629, 8.676, 12.671], [9.709, 7.641, 12.065], [5.708, 1.045, 14.939], [4.789, 9.479, 10.664], [5.832, 10.216, 13.936], [4.376, 4.826, 8.107], [2.654, 5.899, 10.831], [8.382, 3.834, 10.52], [8.309, -0.007, 15.012], [0.764, 4.388, 9.446], [0.984, 4.418, 7.864], [6.25, 1.085, 16.474], [4.612, 5.064, 13.117], [9.368, 2.627, 7.357], [9.986, 8.062, 10.505], [7.318, 6.586, 5.202], [1.026, 5.926, 5.606], [5.529, 4.662, 5.747], [0.971, 9.358, 18.317], [3.729, 5.837, 20.824], [6.216, 0.591, 22.583], [3.729, 9.337, 20.825], [2.201, 1.578, 15.716], [6.258, 5.838, 20.626], [1.011, 5.833, 20.647], [5.138, 4.106, 19.03], [6.215, 4.089, 22.58], [3.417, 0.584, 22.644], [2.938, 8.553, 13.216], [8.656, 7.585, 22.646], [0.971, 4.084, 22.603], [6.216, 7.594, 22.576], [8.985, 2.33, 20.832], [0.917, 0.788, 14.531], [4.945, 9.332, 18.222], [7.328, 8.852, 14.164], [5.147, 7.486, 18.99], [6.783, 4.155, 17.138], [4.026, 1.144, 14.854], [6.258, 9.344, 20.622], [2.268, 5.835, 22.226], [2.933, 8.732, 18.386], [0.731, 5.825, 18.479], [4.218, 3.224, 13.767], [10.103, 0.582, 21.126], [8.278, 0.423, 17.135], [7.509, 9.336, 22.211], [4.561, 3.656, 15.771], [1.012, 9.336, 20.646], [4.886, 0.747, 18.892], [10.357, 4.038, 18.975], [2.267, 2.333, 22.226], [9.181, 6.098, 12.088], [10.1, 4.082, 21.129], [7.916, 6.726, 18.034], [7.509, 5.835, 22.213], [2.268, 9.335, 22.227], [8.985, 9.333, 20.83], [2.48, 5.936, 17.65], [9.664, 1.818, 16.637], [6.26, 2.334, 20.624], [0.37, 2.212, 18.258], [9.408, 9.133, 17.271], [7.779, 1.702, 18.526], [7.508, 2.332, 22.212], [3.416, 7.585, 22.643], [4.847, 4.087, 21.107], [6.005, 2.361, 18.418], [6.15, 5.844, 18.536], [1.013, 2.329, 20.644], [3.731, 2.336, 20.828], [3.033, 7.572, 16.628], [1.14, 4.689, 15.425], [1.383, 8.598, 16.453], [4.846, 7.588, 21.105], [4.848, 0.587, 21.106], [1.78, 0.78, 17.526], [0.972, 7.586, 22.604], [8.655, 4.082, 22.644], [2.325, 3.23, 14.322], [10.101, 7.585, 21.128], [6.226, 2.322, 14.102], [10.188, 0.455, 18.967], [-0.016, 5.707, 16.648], [0.972, 0.586, 22.603], [8.658, 0.581, 22.645], [1.5, 3.21, 16.781], [8.986, 5.834, 20.834], [3.415, 4.086, 22.641], [6.615, 5.134, 14.704], [0.552, 10.327, 10.202], [9.553, 1.891, 14.34], [7.993, 7.718, 15.616], [6.659, 2.483, 11.913], [3.88, -0.104, 12.537], [0.477, 7.712, 13.082], [8.538, 5.208, 15.913], [6.842, 5.12, 11.984], [0.082, 7.613, 18.999], [5.924, 7.688, 11.009], [10.426, 9.162, 14.986], [3.427, 2.588, 10.229], [6.994, 9.215, 17.613], [2.184, 6.506, 14.831]]}, "notes_on_the_results": {"known_limit": "Where our DFT code holds a lanthanide's 4f shell in the core, it uses pslibrary's PAW files with an added f projector. That projector was set by agreement with VASP, so a repeat in VASP isn't wholly independent. "}, "run_times": ["melt and quench of 2 cells with the learned potential PET-MAD, 64 runs (158 atoms): 2,491 to 6,196 s each on 4 vCPUs (AMD EPYC, Intel Xeon).", "r²SCAN relaxation in our DFT code, 127 runs (158 atoms): 100 to 1,220 s each on 16 vCPUs (AMD EPYC, Intel Xeon).", "HSE06 single point in our DFT code, 4 runs (158 atoms): 748 to 918 s each on 16 vCPUs (Intel Xeon)."]}